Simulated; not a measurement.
{"film": "amorphous ZnSnO₃", "guest": "Mn", "charge": "+4", "method": "Plane-wave PAW DFT in our DFT code, at Γ, in fixed periodic cells with one added atom of the guest. Many starts were proposed by a learned potential, and r²SCAN found every structure here, with a cutoff of 330 eV, coarse grids and a held total spin. Energies are single points at those structures, with a free spin and the program's search for lower electronic states, in r²SCAN, r²SCAN+rVV10 and PBEsol at 570 eV, and in HSE06 and DD-PBE0 at 510 eV. (The cutoffs are smooth, and the program's warnings quote their upper ends, 10% higher.) Another method may prefer another site, spin or path than r²SCAN's. DD-PBE0 is PBE0 with 1/ε∞ of exact exchange, here 0.24. A full shell with a wide gap was tested for a magnetic state only in r²SCAN. There is no spin–orbit coupling, and no thermal or zero-point term. A cell's highest filled and lowest empty Kohn–Sham levels are given where they lie at the guest, shifted for its images, which can put them outside the gap.", "cells": "The film is modelled by 6 periodic cells, with no surface, which were chosen from 8 for a low energy and a wide gap. First the learned potential PET-MAD-S 1.6 quenched them from the melt at a median rate of about 60 K/ps, with springs to keep hot anions from pairing. r²SCAN, in an earlier build of our DFT code, then aged each by keeping whichever of over 100 local disturbances lowered it, and r²SCAN+rVV10 relaxed it to zero stress. This record uses 2 of them.", "check_against_measurements": "This film and charge haven't been checked. In the method's main check, which it missed, singly charged ions' barriers in SiO₂ and As₂Se₃ were about a quarter too low. Six looser comparisons were from 56% too low to 31% too high, and four disputed or doubtful measurements were missed by factors of 2 to 9.", "known_errors": "Cells' barriers scatter by a median 21% of their mean. A missed chain leaves a barrier too high, and a missed site too low. Searched twice as hard from another seed, 11 barriers under 2.8 eV moved by a mean of 7% (37% at worst). Higher ones are usually too high: 11 moved by a mean of 12% (39% at worst), mostly downwards. The RPA, at r²SCAN's structures, differed from 113 full shells' barriers by a mean of 4%, and VASP's r²SCAN from 14 barriers by 1%. In cells four times as large, 9 barriers at charge +1 moved by a mean of 1.4%, and 3 other saddles weren't found again. Real films have rarer and deeper traps, and other defects, than a few small cells do.", "film_alone": {"atoms_in_a_cell": {"O": 63, "Sn": 21, "Zn": 21}, "density_g_per_cm3": 6.42, "r²SCAN_permittivity_at_Γ_as_a_median_of_three_cells": {"static": 15.03, "optical": 4.12}, "gap_at_Γ_eV": {"r²SCAN": 1.27, "r²SCAN+rVV10": 1.23, "PBEsol": 0.72, "HSE06": 2.41, "DD-PBE0": 3.04}}, "definitions": "A cell's barrier is the highest top on the lowest chain of hops found that takes the guest from its lowest site to a site at least 10 Å away, and counts from the lowest site. The search, in r²SCAN, pulled the guest from the low sites in many directions, ran elastic bands between some of them, converged the saddles that mattered, and relaxed to both sides of each. The other methods were run only at the first site and r²SCAN's one or two highest tops, so they can miss their own highest. It's that atom's own barrier, with no field and no other defect. The charge is the whole cell's, and the barrier has no correction for its images. The film's strain energy is that of its atoms as they stand, with the guest taken away, over the untouched film. Its lasting change compares the last site with the first, each emptied and relaxed. Two of the film's atoms count as bonded up to 0.33 Å over their covalent radii's sum, unless both are Si, Ge, B or P and they share two or more N, O or C neighbours. A bond is listed as broken or made only if their distance also changes by over 0.5 Å, and a metal's contacts with metals, Si or Ge aren't listed.", "methods_spread_percent_of_r²SCAN's": 4, "methods_agree_on_the_cells'_order": true, "rates": {"about": "log₁₀ of the rate a second of such a move, from each method's mean barrier, with an assumed prefactor of 10¹³ a second, no field, and the film and the charge unchanged. An error of 0.2 eV is 1.5 powers of ten at 400 °C.", "100 °C": {"r²SCAN": -65.7, "r²SCAN+rVV10": -65.7, "PBEsol": -63.3, "HSE06": -62.9, "DD-PBE0": -63.2, "r²SCAN's_slowest_and_fastest_cells": [-74.4, -57.1]}, "400 °C": {"r²SCAN": -30.6, "r²SCAN+rVV10": -30.6, "PBEsol": -29.3, "HSE06": -29.1, "DD-PBE0": -29.2, "r²SCAN's_slowest_and_fastest_cells": [-35.4, -25.8]}}, "by_cell": {"cell 1": {"search": "9 paths that a learned potential proposed, 245 pulls and 11 bands met 244 sites and 36 converged saddles, in 15,573 force calls, of which the last 5,327 gained little or nothing.", "r²SCAN": {"lowest_site": {"film's_bonds_changed": {"broken": {"Zn–O": 6}, "made": {"Zn–O": 5}}, "neighbours_Å": "O 1.78, O 1.81, O 1.87, O 1.90, O 1.94", "guest's_Bader_charge_e": 2.0, "cell's_moment_μB": 3.0, "guest's_Hirshfeld_moment_μB": 2.66, "film's_strain_energy_eV": 7.81, "atoms_within_3.6_Å_of_the_guest_xyz": "O -1.59 0.19 -0.78; O 0.66 -1.38 -0.95; O 1.31 -0.36 1.29; O 0.92 1.40 -0.88; O -1.07 -0.89 1.35; Zn -2.43 -1.62 0.17; O -0.98 2.04 1.87; Sn 0.38 -1.84 2.38; Sn -0.33 -2.00 -2.71; O 0.32 -0.25 -3.37; O -1.78 -2.50 -1.46; Zn 0.40 2.25 -2.53; Zn 2.14 -2.68 -0.45; Sn 2.75 2.19 -0.40; O 2.14 2.39 1.54"}, "highest_top": {"distance_from_the_lowest_site_Å": 6.9, "film's_bonds_changed_since_then": {"broken": {"Zn–O": 10, "Sn–O": 1}, "made": {"Zn–O": 10}}, "neighbours_Å": "O 1.83, O 1.86, O 1.90, O 1.98, O 2.61, Zn 2.69", "guest's_Bader_charge_e": 1.74, "cell's_moment_μB": 3.0, "guest's_Hirshfeld_moment_μB": 3.6, "film's_strain_energy_eV": 8.44, "atoms_within_3.6_Å_of_the_guest_xyz": "O -1.02 1.52 -0.02; O 0.87 -1.47 -0.74; O -1.63 -0.97 -0.10; O 1.43 -0.11 1.36; O 1.28 1.25 -1.90; Zn 2.58 0.56 -0.49; Zn -1.01 -2.21 -1.43; Sn -2.70 0.46 -1.01; Sn 1.53 -2.26 1.14; O -1.51 -0.14 -2.68; O -1.38 0.17 2.85; O 2.08 2.36 0.43; O -0.30 -2.63 1.76; Sn -2.02 1.95 1.71"}, "hops": [{"top_eV": 3.95, "neighbours_at_the_top_Å": "O 1.75, O 1.82, O 1.91, O 2.25, O 2.58, Zn 2.77", "next_site_eV": 3.64, "neighbours_there_Å": "O 1.76, O 1.87, O 2.03, O 2.03, O 2.05", "guest_moves_Å": 2.1, "film's_largest_move_Å": 0.7}, {"top_eV": 5.03, "neighbours_at_the_top_Å": "O 1.87, O 1.89, O 1.95, O 2.12, O 2.33, O 2.44, Zn 2.58", "next_site_eV": 4.7, "neighbours_there_Å": "O 1.86, O 1.89, O 1.99, O 2.04, O 2.23, O 2.30", "guest_moves_Å": 2.8, "film's_largest_move_Å": 1.9, "lesser_sites_passed": 1}, {"top_eV": 4.91, "top_is": "the highest point of a pull or a band, as no saddle converged", "neighbours_at_the_top_Å": "O 1.86, O 1.90, O 2.00, O 2.06, O 2.22, O 2.28", "next_site_eV": 1.77, "neighbours_there_Å": "O 1.82, O 1.86, O 1.95, O 2.29, O 2.43, O 2.49", "guest_moves_Å": 1.8, "film's_largest_move_Å": 3.1, "lesser_sites_passed": 2}, {"top_eV": 4.6, "top_is": "the highest point of a pull or a band, as no saddle converged", "neighbours_at_the_top_Å": "O 1.83, O 1.86, O 1.94, O 1.95", "next_site_eV": 3.3, "neighbours_there_Å": "O 1.85, O 1.92, O 1.94, O 1.95, O 2.19, O 2.38", "guest_moves_Å": 2.6, "film's_largest_move_Å": 1.9}, {"top_eV": 5.19, "neighbours_at_the_top_Å": "O 1.83, O 1.86, O 1.90, O 1.98, O 2.61, Zn 2.69", "next_site_eV": 1.75, "neighbours_there_Å": "O 1.89, O 1.90, O 1.93, O 1.94, O 2.11", "guest_moves_Å": 2.6, "film's_largest_move_Å": 4.6, "lesser_sites_passed": 3}, {"top_eV": 4.81, "top_is": "a site with next to no barrier beside it", "neighbours_at_the_top_Å": "O 1.88, O 1.89, O 1.89, O 1.90", "next_site_eV": 3.78, "neighbours_there_Å": "O 1.90, O 1.94, O 1.97, O 1.98, O 2.24", "guest_moves_Å": 3.5, "film's_largest_move_Å": 3.7, "lesser_sites_passed": 3}], "film's_bonds_changed_at_the_end": {"broken": {"Zn–O": 22, "Sn–O": 2}, "made": {"Sn–O": 3, "Zn–O": 18}}, "lasting_change_in_the_film_eV": 1.59}}, "cell 2": {"search": "11 paths that a learned potential proposed, 163 pulls and 3 bands met 178 sites and 35 converged saddles, in 12,114 force calls, of which the last 5,381 gained little or nothing.", "r²SCAN": {"lowest_site": {"film's_bonds_changed": {"broken": {"Sn–O": 3, "Zn–O": 10}, "made": {"Sn–O": 3, "Zn–O": 10}}, "neighbours_Å": "O 1.76, O 1.82, O 1.87, O 1.94, O 2.00, O 2.34", "guest's_Bader_charge_e": 1.97, "cell's_moment_μB": 3.0, "guest's_Hirshfeld_moment_μB": 2.7, "film's_strain_energy_eV": 6.14, "atoms_within_3.6_Å_of_the_guest_xyz": "O 1.43 -0.66 -0.79; O 1.05 1.27 0.77; O 0.17 -1.01 1.57; O -1.08 -1.13 -1.15; O -1.75 0.70 0.65; O -0.33 1.41 -1.84; Zn 0.64 -2.31 -1.58; Zn -2.72 -0.99 0.11; Zn 2.72 0.75 -1.05; Zn 2.23 0.27 2.03; Sn -1.98 2.22 -0.72; Sn -1.38 -0.07 -2.99; Zn -0.18 -3.06 1.49; Sn -0.65 -0.48 3.36; Sn 0.47 2.76 2.08; O -1.02 3.34 0.74"}, "highest_top": {"distance_from_the_lowest_site_Å": 7.4, "film's_bonds_changed_since_then": {"broken": {"Zn–O": 10, "Sn–O": 7}, "made": {"Zn–O": 9, "Sn–O": 5}}, "neighbours_Å": "O 1.75, O 1.85, O 1.93, O 1.96, O 2.04", "guest's_Bader_charge_e": 1.88, "cell's_moment_μB": 3.0, "guest's_Hirshfeld_moment_μB": 2.72, "lowest_empty_level": {"over_the_film's_valence_edge_eV": -0.01, "share_on_the_guest": 0.49}, "film's_strain_energy_eV": 10.0, "atoms_within_3.6_Å_of_the_guest_xyz": "O -0.35 -1.00 1.39; O 1.80 -0.12 -0.40; O -0.51 -0.49 -1.79; O -1.79 0.75 0.29; O 0.56 1.75 0.87; Zn 1.07 -1.47 -1.89; Sn 0.22 0.68 2.53; O -0.59 2.30 -1.60; Sn 2.83 1.67 -0.44; Zn -1.34 -2.84 1.13; Zn -2.95 -0.09 1.58; Zn -2.45 2.10 -0.95; O 2.24 0.02 2.57; Sn -2.06 -1.76 -2.19; O 1.44 -3.11 -0.64; Zn -0.03 1.21 -3.27; O -1.59 -3.10 -0.75; Sn 0.20 3.57 -0.27"}, "hops": [{"top_eV": 2.07, "neighbours_at_the_top_Å": "O 1.75, O 1.85, O 1.89, O 1.89, O 2.31, O 2.57", "next_site_eV": 0.13, "neighbours_there_Å": "O 1.76, O 1.83, O 1.83, O 1.93, O 1.99, O 2.59", "guest_moves_Å": 0.1, "film's_largest_move_Å": 0.5, "lesser_sites_passed": 1}, {"top_eV": 5.96, "top_is": "the highest point of a pull or a band, as no saddle converged", "neighbours_at_the_top_Å": "O 1.76, O 1.86, O 1.89, O 2.50, O 2.62", "next_site_eV": 3.5, "neighbours_there_Å": "O 1.79, O 1.87, O 1.92, O 1.94, O 1.94, O 2.06", "guest_moves_Å": 5.4, "film's_largest_move_Å": 2.3, "lesser_sites_passed": 6}, {"top_eV": 5.21, "neighbours_at_the_top_Å": "O 1.70, O 1.82, O 1.86, O 1.89, O 2.51", "next_site_eV": 3.5, "neighbours_there_Å": "O 1.79, O 1.85, O 1.94, O 1.94, O 1.95, O 2.06", "guest_moves_Å": 2.2, "film's_largest_move_Å": 1.4, "lesser_sites_passed": 1}, {"top_is": "the highest point of a pull or a band, as no saddle converged", "neighbours_at_the_top_Å": "O 1.75, O 1.85, O 1.93, O 1.96, O 2.04", "next_site_eV": 3.82, "neighbours_there_Å": "O 1.81, O 1.81, O 1.83, O 1.90, O 1.96", "guest_moves_Å": 1.5, "film's_largest_move_Å": 2.1}, {"top_eV": 6.23, "neighbours_at_the_top_Å": "O 1.80, O 1.85, O 1.94, O 2.00", "next_site_eV": 3.9, "neighbours_there_Å": "O 1.76, O 1.77, O 1.86, O 1.91, O 2.03", "guest_moves_Å": 2.5, "film's_largest_move_Å": 1.7, "lesser_sites_passed": 1}, {"top_eV": 4.69, "neighbours_at_the_top_Å": "O 1.74, O 1.75, O 1.78, O 1.92, O 2.47", "next_site_eV": 2.97, "neighbours_there_Å": "O 1.80, O 1.86, O 1.87, O 1.98, O 2.04, O 2.07", "guest_moves_Å": 1.6, "film's_largest_move_Å": 2.5}], "film's_bonds_changed_at_the_end": {"broken": {"Zn–O": 23, "Sn–O": 6}, "made": {"Zn–O": 17, "Sn–O": 7}}, "lasting_change_in_the_film_eV": 2.55}}}, "doubts": ["Some of these results are doubtful; see the notes after them."], "notes_on_the_results": {"doubts": ["At the highest top in cell 1, in r²SCAN, r²SCAN+rVV10, HSE06 and DD-PBE0, much of the spin lies in the film, away from the guest.", "In cell 1 the guest leaves the film damaged, so a lower way probably exists, which may be a collective one.", "The highest top in cell 2 is the highest point of a pull or a band, as no saddle converged, so it's rough, and more often too high than too low.", "In cell 2 the guest leaves the film damaged, so a lower way probably exists, which may be a collective one."]}, "run_times": ["further relaxations at one charge, in r²SCAN at the searches' cutoff, in our DFT code, 2 runs (106 atoms): 141 to 163 s each on one H100.", "a stretch of the search for hops, in r²SCAN at the searches' cutoff, in our DFT code, 4 runs (106 atoms): 653 to 2,101 s each on one H100.", "searches for saddles and their ends with a learned potential, and not DFT, 4 runs (106 atoms): 664 to 698 s each on one shared H100.", "saddles from proposed paths, in r²SCAN at the searches' cutoff, in our DFT code, 2 runs (106 atoms): 447 to 756 s each on one H100.", "single points in r²SCAN, with the search for lower states, in our DFT code, 8 runs (105 to 106 atoms): 197 to 1,657 s each on 8 vCPUs (AMD EPYC 9755).", "single points in r²SCAN, then r²SCAN+rVV10, then PBEsol, with the search for lower states, in our DFT code, 5 runs (106 atoms): 237 to 372 s each on 8 vCPUs (AMD EPYC 9755).", "single points in HSE06, then DD-PBE0, with the search for lower states, in our DFT code, 5 runs (106 atoms): 29 to 34 s each on one H100.", "relaxations of the film with the guest taken out, in r²SCAN at the searches' cutoff, in our DFT code, 2 runs (105 atoms): 466 to 1,019 s each on 4 vCPUs (AMD EPYC 9755)."]}